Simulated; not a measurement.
{"formula": "YMgInTe3", "space_group": "Cmcm", "property": "large polarons", "method": {"name": "r²SCAN+rVV10, by Fröhlich's model and Feynman's solution of it, from the band masses, the Born charges and the vibrations at Γ, with the response to a field in r²SCAN", "program": "dft", "known_error": "In our tests on six simple semiconductors and halides, the electrons' coupling lay within 20% of the value that follows from measurements in five (listed by Devreese, arXiv:cond-mat/0004497) and was half of it in CuCl (whose measured phonon we took from memory), and holes, edges of d or f bands and compounds of Pb, Bi or Po weren't tested."}, "notes": ["Spin–orbit coupling is left out. Where an edge is made of the levels of In or Te, other than s levels, it can change that carrier's mass severalfold, and the other values change with the mass.", "Masses are in electron masses, at the polar phonons' energy from each band edge, and α is the Fröhlich coupling. The model leaves out short-range forces, which can trap a carrier whatever its α.", "Here k is in the reciprocal vectors of the cell that is given.", "The remaining notes are on the crystal's structure and ground state.", "The gap in r²SCAN+rVV10 is typically 20 to 30% too narrow, by our tests."], "caution": "Some of these results are doubtful; see the notes after them.", "values": {"electron_frohlich_coupling": null, "electron_polaron_binding_meV": null, "electron_polaron_mass_m_e": null, "hole_frohlich_coupling": null, "hole_polaron_binding_meV": null, "hole_polaron_mass_m_e": null, "mean_longitudinal_polar_phonon_meV": null}, "structure": {"cell": {"a": 4.444, "b": 14.933, "c": 11.675}, "sites": [["Y", "4a", 0, 0, 0], ["Mg", "4c", 0, 0.4628, 0.25], ["In", "4c", 0, 0.7542, 0.25], ["Te", "4c", 0, 0.0774, 0.25], ["Te", "8f", 0, 0.3616, 0.0539]], "relaxed_in": "r²SCAN+rVV10", "starting_structure": "a calculated one from the Open Quantum Materials Database"}, "ground_state": {"method": "r²SCAN+rVV10", "program": "dft", "energy_above_hull_meV_per_atom": 65, "magnetic_order": "none"}, "notes_on_the_results": {"notes": ["A polar vibration is so soft that the coupling depends on small errors in the forces. The lowest polar one lies at 5 cm⁻¹, and its kinetic energy is 72% In and 18% Te. Adding (2.5 meV)² to the square of each vibration's energy changes the coupling by more than our limit of 8%.", "ε∞ is 8.95 and ε₀ is too large to be sure of, and 1/ε∞ − 1/ε₀, as a mean over directions, is 0.0992. The longitudinal polar modes that screen most lie between 2 and 29 meV. One mean stands for them only roughly. Of all this, only ε∞ counts as a value.", "Electrons, at the zone-boundary point k = (0.5, 0.5, 0): the conductivity mass is 0.54, and α uses ⟨√m⟩² = 0.85. Summed over the polar modes, α is 4.17, and with a mean phonon of 8 meV the length √(ħ/2mω) is 23.2 Å. The polaron is bound by 37.1 meV, and its mass is 4.7. With the band's anisotropy, the coupling is taken to add to the polaron's mass as α = 6.34 would in a round band. By direction and band, the masses run from about 0.21 to 5.8 or more, so one mass stands for them only roughly. The polaron's mass is unsure, since at so strong a coupling it rises steeply with any error in α, and the carrier may trap itself. Another valley at the zone-boundary point k = (0, 1, 0), 0.12 eV further from the gap, is left out. None of these numbers for the electrons counts as a value, since they rest on that soft vibration.", "Holes, at a point near k = (0, 0.52, 0): the conductivity mass is 0.62, and α uses ⟨√m⟩² = 0.73. Summed over the polar modes, α is 3.98, and with a mean phonon of 8 meV the length √(ħ/2mω) is 25.2 Å. The polaron is bound by 34.7 meV, and its mass is 2.2. With the band's anisotropy, the coupling is taken to add to the polaron's mass as α = 4.86 would in a round band. By direction and band, the masses run from about 0.38 to 3.1 or more, so one mass stands for them only roughly. None of these numbers for the holes counts as a value, since they rest on that soft vibration.", "The lowest vibration at Γ, at 5 cm⁻¹, is too near zero to tell whether the crystal would distort.", "With so narrow a calculated gap, ε∞ and a light band's mass can be far off, and the polarons' values with them."]}, "run_times": {"this_property": ["r²SCAN+rVV10 finite-difference Γ-point phonons with their ground state (12 atoms, 48 k-points): 95 s on 16 vCPUs (Intel Xeon).", "r²SCAN DFPT permittivity and Born charges with their ground state (12 atoms, 48 k-points, further k-points of its own for the field's response): 48 s on 16 vCPUs (AMD EPYC).", "r²SCAN+rVV10 single point with band energies, 2 runs (12 atoms, 24 k-points): 19 s (bands at 98 k-points) and 20 s (bands at 91 k-points) on 16 vCPUs (Intel Xeon).", "r²SCAN+rVV10 single point with band energies, 2 runs (12 atoms, 24 k-points, bands at 4 k-points): 15 s each on 4 vCPUs (Intel Xeon).", "Together these used 51 vCPU-minutes."]}}